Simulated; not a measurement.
{"material": "amorphous SiO₂/largely crystalline HfO₂ with an oxide layer of 50% Tc and 50% Yb", "family": "dipole layers between amorphous silica and largely crystalline hafnia", "design": {"dopant": "Tc", "codopant": "Yb", "share": 50}, "added_cations_1e14_per_cm2": {"Tc": 3.63, "Yb": 3.63}, "method": "Learned potentials made this structure. NEP89 quenched the two films, and PET-MAD relaxed them, and then, with every mass set to 25 u, melted the middle of the stack at 5000 K, held it at 3200 K for 4.5 ps, cooled it to 1400 K in 9 ps and then to 100 K, and relaxed it. r²SCAN in VASP at 420 eV (PAW, Γ point, dipole correction) then relaxed it for up to 12 steps, towards 0.12 eV/Å. Atoms tagged 0 stayed where the potentials put them, and those tagged 2 moved as one body. A threshold shift is the vacuum step of a blank, which is the same stack with a layer of HfO₂, less this stack's. The learned potential is poor for open 4f shells, so it melted Lu in place of Yb, and only the DFT relaxation tells the two apart. There Yb is trivalent, with its 4f electrons held in the core, so their levels are left out of the gap. In trials with Tc alone, no chain of bonds joined the silica to the hafnia in 8 of 11 cells. The shift of such a cell is that of two separate faces with the oxide between them, and not of a bonded gate stack. Our DFT code has no PAW file of Eu, Gd or Yb with 4f in the core, so VASP calculated these cells. The undoped ones are our DFT code's.", "check_against_measurements": "This method missed its check: for six elements, differences between mean shifts were 0.32 V off, where 0.25 was allowed and predicting no change gives 0.44. That supports a large change's direction, and not its size. The other quantities are unchecked. No measured shift was compared for Tc. No measured shift was compared for Yb.", "limits": "There is no silicon channel, gate metal or fixed charge, and the layer was put at the interface by hand. The potentials have no explicit long-range electrostatics. PET-MAD's energies favour large dipoles more than r²SCAN's do, so it probably exaggerates differences between layers. The slab's free faces can set its gap. The melt's height is fixed by an assumed volume for each oxide, which the added thickness mostly repeats.", "note": "This is one small glass. Its step scatters from glass to glass by 0.6 to 1.2 V, depending on the layer, so only the mean of many is a prediction. A state's shares are of its weight inside VASP's PAW spheres, and another division would give other shares.", "zero_of_the_shifts": "The blank only adds HfO₂ to HfO₂, which should shift nothing, yet its vacuum step lies 0.26 ± 0.05 V from that of the stack with no layer, for an unknown cause. So the zero of these shifts is unsure by about that much, and those from the blank were mostly more negative than the measured ones.", "r2SCAN": {"vacuum_step_hafnia_less_silica_eV": -2.439, "slab_gap_eV": 0.684, "highest_filled_state_shares": {"O": 0.95, "Si": 0.01, "Hf": 0.0, "Yb": 0.03, "Tc": 0.01}, "lowest_empty_state_shares": {"O": 0.33, "Si": 0.0, "Hf": 0.02, "Yb": 0.05, "Tc": 0.6}, "threshold_shift_V": 1.056, "largest_force_left_eV_per_angstrom": 0.792, "dopants": {"Tc": {"effective_coordination_number": 3.85, "oxygen_bond_angstrom": 1.719, "share_of_its_oxygens_on_Si": 0.12, "share_of_its_oxygens_on_Hf": 0.19}, "Yb": {"effective_coordination_number": 5.77, "oxygen_bond_angstrom": 2.23, "share_of_its_oxygens_on_Si": 0.41, "share_of_its_oxygens_on_Hf": 0.32}}, "Si_O_Si_bridges": 42, "oxygens_on_one_Si": 12, "O_O_bonds": 0}, "structure_from_the_learned_potentials": {"cell_angstrom": [10.5, 10.5, 31.0], "elements": "O O O O O O O O Si O Si O O O Si O Si O O Si O Si O O Si Si Si O O O Si O O O Si O Si O O O Si O O O O O O O O Si Si Si Si O Si O O O O Si O O Si O Si O Si O O O Si Si Hf O O Hf Hf O O O O Hf O O O O O Hf O Hf O O O O Hf O O Hf O Hf O Hf O O O O O O Hf O O O O Hf Hf Hf O Hf O O Hf O O O Hf O Hf O O O Hf Hf O O Hf O Hf O O O Hf O Hf O O O Yb O O O Tc O O O O O O Yb O O O Tc O O O Yb O Yb O O Tc Tc", "tags": "0010101011011011001010000001111001010101011010001010001011110011101010112121222212122121111211212112121222112222121121221121221221221121111212111111111111111111111111111111", "positions_angstrom": [[5.346, 7.885, 5.681], [6.791, 5.822, 6.082], [4.827, 8.436, 13.104], [0.037, 2.566, 6.897], [6.372, 6.378, 12.553], [3.437, 4.273, 8.316], [8.225, 4.612, 12.326], [1.665, 0.792, 5.929], [3.258, 8.906, 13.141], [7.806, 1.693, 10.552], [1.586, 2.216, 6.691], [7.214, 5.123, 10.042], [2.842, 10.303, 13.703], [2.336, 8.826, 7.427], [8.524, 0.7, 9.467], [1.626, 2.623, 10.136], [7.77, 0.373, 6.53], [4.191, 5.452, 6.057], [5.395, 4.302, 11.733], [1.474, 7.513, 7.904], [5.594, 1.896, 12.242], [8.383, 5.905, 6.351], [7.542, 0.557, 8.125], [5.347, 9.317, 7.877], [9.937, 8.491, 6.141], [5.214, 8.133, 8.992], [2.143, 9.734, 6.066], [0.55, 0.805, 11.768], [7.064, 8.226, 14.619], [3.978, 8.519, 9.903], [0.92, 1.106, 10.256], [5.153, 6.782, 8.077], [8.458, 3.424, 8.216], [3.178, 2.852, 12.621], [2.932, 2.97, 9.131], [0.243, 5.949, 12.34], [5.375, 6.476, 6.48], [7.588, 8.514, 12.246], [8.534, 5.994, 7.976], [2.362, 8.541, 11.814], [9.028, 3.075, 6.718], [7.751, 0.687, 13.034], [9.75, 4.694, 10.191], [8.937, 9.77, 6.23], [0.113, 3.392, 12.606], [9.098, 7.178, 5.604], [3.725, 9.862, 5.625], [1.899, 6.135, 7.124], [10.088, 1.082, 9.256], [8.52, 4.809, 9.086], [6.376, 7.841, 13.232], [2.922, 4.879, 6.885], [5.168, 9.394, 6.249], [10.449, 7.977, 7.596], [7.248, 9.077, 10.761], [0.84, 8.941, 5.362], [6.543, 7.941, 9.875], [0.046, 0.614, 17.761], [6.193, 10.266, 11.008], [9.734, 0.804, 16.326], [6.382, 10.398, 5.816], [2.355, 1.893, 8.077], [2.421, 8.821, 10.225], [4.181, 2.663, 10.106], [6.86, 1.073, 11.771], [8.192, 1.866, 6.022], [4.478, 2.939, 11.719], [2.261, 3.598, 6.093], [1.643, 7.556, 9.507], [8.988, 4.465, 5.866], [9.776, 4.447, 11.829], [6.79, 5.09, 11.64], [3.926, 2.404, 25.213], [8.791, 2.124, 16.546], [2.637, 4.157, 25.583], [8.159, 5.91, 21.533], [1.261, 4.156, 24.113], [0.138, 9.406, 23.816], [7.918, 5.899, 23.622], [7.913, 9.401, 23.622], [1.334, 5.99, 19.991], [3.923, 9.404, 25.214], [9.283, 0.593, 21.361], [5.392, 5.905, 23.815], [5.077, 7.654, 25.634], [9.389, 4.119, 21.482], [2.664, 9.404, 23.63], [8.319, 2.374, 21.557], [8.94, 7.15, 17.404], [10.414, 4.314, 19.603], [4.327, 2.624, 20.369], [7.882, 7.653, 25.574], [6.766, 0.639, 21.944], [0.96, 4.116, 17.854], [1.26, 7.657, 24.115], [1.309, 9.44, 19.969], [2.632, 0.654, 25.585], [2.652, 9.453, 21.549], [1.377, 7.682, 21.985], [3.928, 5.904, 25.211], [9.112, 9.156, 19.61], [6.512, 4.156, 24.108], [3.983, 0.418, 21.45], [10.323, 7.657, 25.638], [5.079, 4.155, 25.636], [2.634, 7.657, 25.586], [7.252, 5.512, 16.192], [1.948, 4.145, 21.964], [9.171, 9.404, 25.206], [2.668, 5.908, 23.63], [0.141, 2.407, 23.817], [5.387, 9.407, 23.818], [6.965, 5.768, 19.868], [9.173, 2.406, 25.206], [7.976, 9.373, 21.439], [2.656, 2.276, 21.47], [5.074, 0.656, 25.638], [5.569, 0.804, 20.177], [7.881, 0.657, 25.571], [10.321, 0.655, 25.635], [2.668, 6.026, 21.466], [9.26, 7.759, 21.825], [7.884, 4.158, 25.584], [6.762, 7.563, 21.92], [6.504, 0.656, 24.106], [7.915, 2.413, 23.623], [0.14, 0.699, 19.727], [0.144, 5.907, 23.822], [10.326, 4.154, 25.637], [1.459, 0.666, 22.001], [1.258, 0.656, 24.113], [9.173, 5.903, 25.209], [6.506, 7.322, 18.084], [3.834, 7.872, 18.478], [6.507, 7.656, 24.105], [9.436, 6.13, 19.922], [5.678, 4.122, 20.081], [6.76, 4.231, 21.954], [8.662, 10.026, 16.268], [2.666, 2.402, 23.631], [0.081, 7.733, 20.333], [5.389, 2.407, 23.817], [7.715, 2.561, 18.112], [3.814, 7.847, 21.365], [9.291, 2.405, 19.506], [1.89, 10.295, 9.825], [7.558, 9.291, 17.892], [10.435, 0.715, 14.889], [2.495, 7.493, 13.981], [3.998, 0.112, 18.838], [3.901, 9.365, 17.607], [8.775, 4.528, 18.226], [4.271, 5.486, 20.416], [1.716, 3.046, 15.298], [10.332, 8.266, 13.788], [3.334, 4.94, 16.553], [5.373, 9.415, 16.742], [1.489, 1.743, 13.358], [6.208, 3.919, 18.165], [0.48, 5.961, 15.05], [2.576, 9.538, 16.602], [2.314, 3.625, 16.795], [6.774, 0.781, 18.324], [1.263, 2.381, 20.022], [8.58, 9.671, 10.085], [5.458, 7.391, 20.112], [6.889, 2.421, 20.171], [8.608, 9.716, 14.097], [6.41, 9.378, 20.037], [3.192, 2.404, 17.554], [0.83, 6.891, 13.716], [7.715, 5.987, 17.706]]}, "structure_after_r2SCAN": {"cell_angstrom": [10.5, 10.5, 31.0], "elements": "O O O O O O O O Si O Si O O O Si O Si O O Si O Si O O Si Si Si O O O Si O O O Si O Si O O O Si O O O O O O O O Si Si Si Si O Si O O O O Si O O Si O Si O Si O O O Si Si Hf O O Hf Hf O O O O Hf O O O O O Hf O Hf O O O O Hf O O Hf O Hf O Hf O O O O O O Hf O O O O Hf Hf Hf O Hf O O Hf O O O Hf O Hf O O O Hf Hf O O Hf O Hf O O O Hf O Hf O O O Yb O O O Tc O O O O O O Yb O O O Tc O O O Yb O Yb O O Tc Tc", "tags": "0010101011011011001010000001111001010101011010001010001011110011101010112121222212122121111211212112121222112222121121221121221221221121111212111111111111111111111111111111", "positions_angstrom": [[5.346, 7.885, 5.681], [6.791, 5.822, 6.082], [4.807, 8.407, 13.07], [0.037, 2.566, 6.897], [6.457, 6.38, 12.666], [3.437, 4.273, 8.316], [8.29, 4.652, 12.335], [1.665, 0.792, 5.929], [3.243, 8.878, 13.115], [7.796, 1.718, 10.513], [1.586, 2.216, 6.691], [7.249, 5.156, 10.079], [2.855, 10.294, 13.659], [2.336, 8.826, 7.427], [8.519, 0.698, 9.456], [1.647, 2.574, 10.159], [7.77, 0.373, 6.53], [4.191, 5.452, 6.057], [5.414, 4.367, 11.744], [1.474, 7.513, 7.904], [5.592, 1.958, 12.226], [8.383, 5.905, 6.351], [7.542, 0.557, 8.125], [5.347, 9.317, 7.877], [9.937, 8.491, 6.141], [5.214, 8.133, 8.992], [2.143, 9.734, 6.066], [0.506, 0.758, 11.737], [6.954, 8.341, 14.711], [3.967, 8.497, 9.901], [0.913, 1.067, 10.229], [5.153, 6.782, 8.077], [8.458, 3.424, 8.216], [3.193, 2.888, 12.596], [2.932, 2.97, 9.131], [0.327, 5.946, 12.216], [5.375, 6.476, 6.48], [7.527, 8.563, 12.302], [8.534, 5.994, 7.976], [2.327, 8.474, 11.802], [9.028, 3.075, 6.718], [7.71, 0.742, 12.991], [9.782, 4.696, 10.152], [8.937, 9.77, 6.23], [0.171, 3.426, 12.562], [9.098, 7.178, 5.604], [3.725, 9.862, 5.625], [1.899, 6.135, 7.124], [10.086, 1.056, 9.229], [8.52, 4.809, 9.086], [6.338, 7.863, 13.289], [2.922, 4.879, 6.885], [5.168, 9.394, 6.249], [10.449, 7.977, 7.596], [7.207, 9.103, 10.788], [0.84, 8.941, 5.362], [6.521, 7.95, 9.918], [-0.188, 0.688, 17.459], [6.162, 10.304, 11.003], [9.495, 0.85, 16.073], [6.382, 10.398, 5.816], [2.355, 1.893, 8.077], [2.41, 8.787, 10.206], [4.205, 2.702, 10.093], [6.835, 1.129, 11.726], [8.192, 1.866, 6.022], [4.493, 3.006, 11.699], [2.261, 3.598, 6.093], [1.631, 7.523, 9.507], [8.988, 4.465, 5.866], [9.821, 4.479, 11.788], [6.835, 5.118, 11.68], [3.143, 2.28, 24.586], [8.456, 2.105, 16.18], [1.854, 4.033, 24.956], [7.397, 5.791, 20.928], [0.478, 4.032, 23.487], [-0.644, 9.282, 23.19], [7.135, 5.775, 22.996], [7.13, 9.277, 22.995], [0.578, 5.875, 19.405], [3.14, 9.28, 24.587], [8.48, 0.47, 20.855], [4.609, 5.781, 23.189], [4.294, 7.53, 25.008], [8.592, 3.992, 20.906], [1.882, 9.28, 23.004], [7.487, 2.263, 20.923], [8.328, 6.883, 16.848], [9.687, 4.182, 19.088], [3.71, 2.516, 20.078], [7.1, 7.529, 24.948], [5.951, 0.532, 21.295], [0.302, 4.154, 17.352], [0.477, 7.533, 23.488], [0.539, 9.286, 19.424], [1.849, 0.53, 24.958], [1.882, 9.249, 20.933], [0.601, 7.53, 21.384], [3.146, 5.78, 24.584], [8.338, 9.013, 19.028], [5.729, 4.032, 23.482], [3.173, 0.165, 20.566], [9.54, 7.533, 25.012], [4.296, 4.031, 25.009], [1.852, 7.533, 24.96], [6.657, 5.309, 15.565], [1.199, 4.038, 21.397], [8.388, 9.28, 24.579], [1.886, 5.784, 23.003], [-0.642, 2.283, 23.19], [4.604, 9.283, 23.192], [6.19, 5.666, 19.324], [8.39, 2.282, 24.58], [7.197, 9.256, 20.775], [1.949, 2.185, 20.901], [4.292, 0.532, 25.011], [4.842, 0.678, 19.473], [7.098, 0.533, 24.944], [9.539, 0.531, 25.008], [1.919, 5.895, 20.845], [8.474, 7.65, 21.227], [7.101, 4.034, 24.957], [5.981, 7.465, 21.311], [5.722, 0.532, 23.479], [7.132, 2.289, 22.996], [-0.51, 0.639, 19.386], [-0.639, 5.783, 23.195], [9.543, 4.03, 25.01], [0.708, 0.55, 21.349], [0.475, 0.532, 23.486], [8.39, 5.779, 24.582], [5.799, 7.112, 17.402], [3.064, 8.039, 18.098], [5.724, 7.532, 23.478], [8.683, 5.987, 19.375], [4.917, 4.018, 19.411], [5.985, 4.061, 21.327], [8.476, 10.044, 15.999], [1.884, 2.278, 23.004], [-0.725, 7.622, 19.73], [4.606, 2.283, 23.191], [7.063, 2.423, 17.51], [3.069, 7.669, 20.821], [8.568, 2.237, 19.002], [1.889, 10.263, 9.815], [6.804, 9.157, 16.906], [10.306, 0.754, 14.688], [2.514, 7.477, 13.958], [3.306, 0.336, 17.933], [3.146, 9.37, 16.994], [8.088, 4.372, 17.7], [3.497, 5.375, 19.734], [1.733, 3.088, 15.183], [10.378, 8.343, 13.558], [2.58, 5.551, 16.324], [4.578, 9.203, 16.063], [1.495, 1.781, 13.255], [5.607, 3.886, 17.525], [0.345, 6.064, 14.888], [1.772, 9.386, 16.06], [1.913, 4.019, 16.603], [6.118, 0.647, 17.592], [0.537, 2.396, 19.53], [8.553, 9.686, 10.135], [4.711, 7.299, 19.5], [6.138, 2.304, 19.456], [8.726, 9.762, 13.881], [5.645, 9.275, 19.348], [2.981, 3.213, 17.644], [0.84, 6.95, 13.575], [7.036, 5.813, 17.094]]}, "run_times": ["melt and quench of 2 cells with the learned potential PET-MAD, 64 runs (172 atoms): 3,918 to 6,129 s each on 4 vCPUs (AMD EPYC).", "r²SCAN relaxation in VASP, 125 runs (172 atoms): 1,512 to 23,569 s each on 16 vCPUs (AMD EPYC, Intel Xeon).", "HSE06 single point in VASP, 4 runs (172 atoms): 1,584 to 2,868 s each on 16 vCPUs (AMD EPYC).", "r²SCAN relaxation in VASP, with no result as it passed its time limit, 2 runs: 24,004 s each on 16 vCPUs (AMD EPYC)."]}